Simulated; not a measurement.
{"formula": "Na2TlAcBr6", "space_group": "R3", "property": "refractive index and optical absorption", "method": {"name": "r²SCAN+rVV10 by independent particles, moved to HSE06's gap, without excitons, local fields, phonons or spin–orbit coupling", "program": "dft", "known_error": "In our tests on 54 crystals with direct gaps over 1.2 eV, it missed the refractive index measured below the gap by 3% on average, while Abbe numbers were about a quarter too high, and absorption near the edge was often only half the measured."}, "notes": ["If p, d or f levels of Tl form a band edge, spin–orbit coupling mixes them, which can brighten a weak or forbidden transition, though not one that parity forbids, and can shrink the spread between polarisations.", "The onsets share the error of HSE06's gap. In our tests on ten halides of Tl or Pb, HSE06 without spin–orbit coupling missed the measured gap by 0.3 eV on average, either way.", "In our tests on five halides of Tl or Pb, HSE06's gap with the coupling was 0.4 to 1.0 eV narrower than the measured one.", "Coordinates of k are in the reciprocal axes of the conventional cell.", "The remaining notes are on the crystal's structure and ground state.", "Without spin–orbit coupling, the gap in r²SCAN+rVV10 of a halide of Tl or Pb is typically about 10% too narrow.", "With spin–orbit coupling a gap in r²SCAN+rVV10 is usually too narrow, so it needn't be nearer the real one than the gap without."], "caution": "Some of these results are doubtful; see the notes after them.", "structure": {"cell": {"a": 7.667, "c": 20.152}, "sites": [["Na", "3a", 0, 0, 0], ["Na", "3a", 0, 0, 0.4907], ["Tl", "3a", 0, 0, 0.2079], ["Ac", "3a", 0, 0, 0.6907], ["Br", "9b", 0.0195, 0.3203, 0.0879], ["Br", "9b", 0.0129, 0.6031, 0.255]], "relaxed_in": "r²SCAN+rVV10", "starting_structure": "a calculated one from the Alexandria database"}, "values": {"refractive_index_at_long_wavelengths": 1.83, "electronic_permittivity": 3.34, "refractive_index_at_589_nm": 1.87, "refractive_index_at_589_nm_by_polarisation": {"across c": 1.88, "along c": 1.86}, "birefringence_at_long_wavelengths": 0.023, "birefringence_at_589_nm": 0.026, "abbe_number": 26, "onset_of_direct_absorption_at_1_per_μm_eV": 4.99, "onset_above_band_gap_eV": 0.01, "onset_of_direct_absorption_at_10_per_μm_eV": 5.27, "direct_absorption_at_589_nm_per_μm": 0, "efficiency_of_an_ideal_solar_cell_0.5_μm_thick_by_direct_absorption_percent": 0.0}, "ground_state": {"method": "r²SCAN+rVV10", "program": "dft", "energy_above_hull_meV_per_atom": 81, "magnetic_order": "none"}, "notes_on_the_results": {"notes": ["Every transition is moved up by 0.55 eV, which makes the least direct gap 4.98 eV, as in HSE06. That is also its band gap.", "The transition across r²SCAN+rVV10's least direct gap, at the zone-boundary point k = (0, 0, 1.5), is weak: its Kane energy 2|p|²/m is 0.81 eV, as a mean over polarisations (0.00 across c and 2.4 along c). The first transition at that point whose mean Kane energy is 1 eV or more lies 0.58 eV higher.", "Some polarisation reaches 1 per μm at 4.98 eV, and at 5.12 eV all of them do, a spread of 0.14 eV. By axis, it is first reached at 5.12 eV across c and 4.98 eV along c.", "Up to 12 eV, the mean ε₂, smoothed by 0.1 eV, has peaks of 2.2 at 5.5 eV, 5.7 at 6.4 eV, 4.0 at 8.4 eV and 4.4 at 9.3 eV.", "Spin–orbit coupling, which is left out, narrows the least direct gap by 0.34 eV, and may move the onsets by as much."]}, "run_times": {"this_property": ["HSE06 single point with band energies (10 atoms, 16 k-points, bands at 2 k-points): 14 s on 16 vCPUs (AMD EPYC).", "r²SCAN+rVV10 single point with independent-particle optics, 2 runs (10 atoms, 4×4×4 k-mesh): 72 s (1 k-point for the optics, 40 empty bands) and 11 min (71 empty bands, k·p interpolation between the k-points) on 4 vCPUs (Intel Xeon).", "Together these used 53 vCPU-minutes."]}}